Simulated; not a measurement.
{"formula": "Rb2HfIBr5", "space_group": "I4mm", "property": "effective masses", "method": {"name": "r²SCAN+rVV10 without spin–orbit coupling or phonons, as the bare bands' conductivity masses, averaged over each edge's carriers at 300 K", "program": "The DFT code and BoltzTraP2 26.3.1", "known_error": "In our tests against HSE06 with spin–orbit coupling, r²SCAN's mean masses were 8% off for the electrons of 12 semiconductors and 13% off for the holes of nine, which were mostly too light."}, "notes": ["A carrier's mass is the harmonic mean over directions.", "The distance to the next band is the least at one k-point, among the states within 0.1 eV of the edge.", "Spin–orbit coupling on its heavy atoms can change the masses markedly.", "Spin–orbit coupling splits a degenerate valence top, and can make the holes' density-of-states mass lighter.", "The remaining notes are on the crystal's structure and ground state.", "The gap of a halide in r²SCAN+rVV10 is typically 25 to 35% too narrow, by our tests.", "With spin–orbit coupling a gap in r²SCAN+rVV10 is usually too narrow, so it needn't be nearer the real one than the gap without."], "structure": {"cell": {"a": 7.542, "c": 10.939}, "sites": [["Rb", "4b", 0, 0.5, 0], ["Hf", "2a", 0, 0, 0.2471], ["I", "2a", 0, 0, 0.5083], ["Br", "2a", 0, 0, 0.0088], ["Br", "8c", 0.2438, 0.2438, 0.2525]], "relaxed_in": "r²SCAN+rVV10", "starting_structure": "a calculated one from the Alexandria database"}, "values": {"electron_mass_mₑ": 1.5, "electron_masses_by_direction_mₑ": {"in the ab plane": 2.1, "along c": 0.93}, "electron_density_of_states_mass_mₑ": 5.5, "effective_density_of_conduction_states_at_300_K_per_cm3": 3.2e+20, "conduction_bottom_at": "Γ", "distance_to_the_next_conduction_band_eV": 0.0, "hole_mass_mₑ": 1.1, "hole_masses_by_direction_mₑ": {"in the ab plane": 1.8, "along c": 0.67}, "hole_density_of_states_mass_mₑ": 2.6, "effective_density_of_valence_states_at_300_K_per_cm3": 1.1e+20, "valence_top_at": "Γ", "distance_to_the_next_valence_band_eV": 0.0}, "ground_state": {"method": "r²SCAN+rVV10", "program": "dft", "energy_above_hull_meV_per_atom": 8, "magnetic_order": "none"}, "notes_on_the_results": {"notes": ["Two bands meet at the conduction bottom, to within 5 meV.", "Two bands meet at the valence top, to within 5 meV."]}, "run_times": {"this_property": ["r²SCAN+rVV10 single point with band energies, 3 runs (9 atoms, 3×3×3 k-mesh): from 12 s (bands at 1 k-point) to 17 s (bands at 12 k-points) on 4 vCPUs (Intel Xeon), summing to 44 s.", "r²SCAN+rVV10 single point with band energies, 4 runs (9 atoms, 3×3×3 k-mesh): from 9 s (bands at 146 k-points) to 27 s (bands at 320 k-points) on 16 vCPUs, summing to 72 s.", "BoltzTraP2, band interpolation and Boltzmann transport (9 atoms, 7 bands, 413 irreducible k-points): 11 s on 4 vCPUs (AMD EPYC).", "Together these used 23 vCPU-minutes."]}}